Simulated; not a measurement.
{"molecule": "SiF(OMe)", "what": "The cross section and rate for the ionisation of fluoro(methoxo)silicon by electrons, with its polarisability, in the gas", "formula": "CH3FOSi", "ligands": {"OMe": "methoxo"}, "about": "Each species is calculated as one molecule in vacuum, in its lowest form found. Molecules are chosen to fill series, and some have never been made.", "series": ["The ions of Si(OMe)X, in the gas", "The ions of SiFX, in the gas", "The ions of SiFₙ(OMe), in the gas", "The ions of SiF₂₋ₙ(OMe)ₙ, in the gas", "The ions of SiF(OMe)ₙ, in the gas"], "method": {"structure": "The lowest form found of the neutral, a singlet, from starts that the learned potential OrbMol-v2 proposed. It was relaxed in ωB97X-D3(BJ), in PySCF.", "cross_section": "The binary-encounter-Bethe (BEB) model of Kim and Rudd (Phys. Rev. A 50, 3954), a formula with no fitted constant, on the binding and kinetic energies of Hartree–Fock orbitals from PySCF 2.15.1. Those are in def2-TZVP. The level with the largest share (95%) of the orbital that ωB97X-D3(BJ)'s ion lacks is moved to ωB97M-V's vertical ionisation energy, as is any that lies above that, and the others keep Hartree–Fock's energies, which are often too deep. The rates depend strongly on those levels, so they're rougher than the peak. It's the total over all the ions that a collision gives, but leaves out excitation followed by autoionisation. Orbitals of like energies are listed together. Atoms beyond Ne have that basis uncontracted, and SBKJC core potentials, after Huo and Kim (Chem. Phys. Lett. 319, 576). Ionisation from those cores is left out.", "on_G₀W₀'s_levels": "The same sum, on ωB97X-D3(BJ)'s orbitals in that basis, with their binding energies from PySCF's G₀W₀ (density-fitted, by analytic continuation), and with no level moved. Each estimates a band of the photoelectron spectrum, without spin–orbit coupling, though beyond about 20 eV a real band often breaks up into satellites. Levels that DFT puts deeper than 40 eV only keep DFT's energies, and are marked so. A level's make-up is Löwdin's, in the free atoms' orbitals.", "dipole_and_polarisability": "ωB97M-V without its VV10 term, in PySCF, with all electrons in x2c-TZVPPall and diffuse functions. The polarisability is the electronic part alone, from the dipole in small static fields."}, "checks_against_measurements": ["On 13 measured peak cross sections of main-group molecules (etchants, CO2 and halides of Si, Ga, Ge and Sn), BEB on Hartree–Fock's levels is off by a mean of 1.54 Å² (20.6%), and it misses the limits that were set beforehand (20% in values, 50% in their differences, and 85% of those with the right sign). Its mean signed error is -9.8%, and its largest is 3.71 Å². Its differences between related molecules are 38% off, and 10 of the 11 that are clearly not zero have the right sign. On those 13, BEB on G₀W₀'s levels is off by 22.7%, and misses the limits too. On 7 more (alcohols, oxides of nitrogen and C2H2), which are too few to judge, the two are off by 12.5% and 20.6%, or 16.1% and 19.5% with a rough value for SiMe4.", "The rates, and the cross sections away from the peak, aren't checked.", "On 240 measured photoelectron bands up to 20 eV, of 50 small closed-shell molecules with no metal (matched in order), G₀W₀ is off by a mean of 0.24 eV (1.6%) and at most 1.0 eV, which passes the limit of 3% that was set beforehand. On 58 measured first bands of closed shells, many with heavy atoms, G₀W₀ is off by a mean of 0.15 eV (1.3%) and at most 0.5 eV, which passes the limit of 3% that was set beforehand. Radicals' aren't checked.", "On 16 measured polarisabilities (of hydrides, halides, three metallocenes and OsO4), ωB97M-V is off by a mean of 0.31 Å³ (3.6%), which passes the limit of 6% that was set beforehand, as do its trends. It had no case like this one, so this counts as unchecked."], "vertical_ionisation_energy_eV": {"ωB97M-V": 10.2, "PBE0-D3(BJ)": 10.02, "r²SCAN-D4": 9.85, "B2GP-PLYP-D3(BJ)": 10.06, "CCSD(T)": 10.2}, "Hartree–Fock_orbitals_[binding_eV,kinetic_eV,electrons]": [[10.1, 21.8, 2, "moved to the ionisation energy"], [13.1, 48.6, 2], [13.6, 50.9, 2], [16.8, 55.5, 2], [17.2, 47.3, 2], [17.9, 66.6, 2], [18.0, 59.2, 2], [18.8, 61.3, 2], [20.5, 62.6, 2], [25.8, 41.3, 2], [37.2, 70.1, 2], [43.0, 102.4, 2], [307.2, 436.0, 2], [559.8, 794.4, 2], [715.1, 1013.4, 2]], "BEB_cross_section_Å²": {"12 eV": 0.283, "15 eV": 0.9, "20 eV": 2.21, "30 eV": 4.66, "50 eV": 6.91, "70 eV": 7.59, "100 eV": 7.64, "200 eV": 6.38, "500 eV": 3.91, "1000 eV": 2.41}, "its_peak": {"eV": 86, "Å²": 7.7}, "BEB_rate_coefficient_for_Maxwellian_electrons_m³_per_s": {"kT = 2 eV": {"value": 1.5e-16, "with_the_methods'_highest_and_lowest_ionisation_energies": [1.5e-16, 1.8e-16]}, "kT = 3 eV": {"value": 1.2e-15, "with_the_methods'_highest_and_lowest_ionisation_energies": [1.2e-15, 1.4e-15]}, "kT = 5 eV": {"value": 8.4e-15, "with_the_methods'_highest_and_lowest_ionisation_energies": [8.4e-15, 9e-15]}, "kT = 10 eV": {"value": 4.7e-14, "with_the_methods'_highest_and_lowest_ionisation_energies": [4.7e-14, 4.9e-14]}}, "on_G₀W₀'s_levels": {"G₀W₀_levels_[binding_eV,kinetic_eV,electrons,make-up]": [[10.2, 26.8, 2, "52% Si 3s, 27% Si 3p"], [12.0, 51.6, 2, "62% O 2p"], [12.4, 56.6, 2, "61% O 2p"], [15.2, 70.4, 2, "70% F 2p"], [15.6, 74.2, 2, "84% F 2p"], [16.3, 37.4, 2, "40% C 2p, 27% O 2p"], [16.4, 45.5, 2, "30% C 2p, 29% O 2p"], [17.1, 64.9, 2, "52% F 2p, 21% O 2p"], [18.5, 53.0, 2, "33% F 2p, 24% O 2p"], [23.2, 42.9, 2, "37% C 2s, 28% H 1s"], [31.7, 70.6, 2, "67% O 2s"], [36.8, 102.4, 2, "87% F 2s"], [281.1, 435.6, 2, "99% C 1s", "DFT's"], [523.4, 793.8, 2, "100% O 1s", "DFT's"], [673.4, 1012.9, 2, "100% F 1s", "DFT's"]], "BEB_cross_section_Å²": {"12 eV": 0.248, "15 eV": 0.99, "20 eV": 2.66, "30 eV": 5.4, "50 eV": 7.85, "70 eV": 8.56, "100 eV": 8.57, "200 eV": 7.11, "500 eV": 4.33, "1000 eV": 2.67}, "its_peak": {"eV": 84, "Å²": 8.65}, "BEB_rate_coefficient_for_Maxwellian_electrons_m³_per_s": {"kT = 2 eV": 1.6e-16, "kT = 3 eV": 1.4e-15, "kT = 5 eV": 9.7e-15, "kT = 10 eV": 5.4e-14}, "agreement": "Its first level, at 10.24 eV, is within 1% of ωB97M-V's vertical ionisation energy. Its peak is 12% above that on Hartree–Fock's levels, and its rate at kT = 3 eV is 13% above theirs."}, "in_ωB97M-V": {"dipole_moment_D": 1.34, "mean_polarisability_Å³": 6.86}, "atoms_in_ωB97X-D3(BJ)_Å": "Si 0.000 0.000 0.000; F 1.210 0.601 -0.907; C 2.135 -1.503 0.976; O 0.768 -1.107 0.916; H 2.207 -2.558 0.703; H 2.749 -0.907 0.298; H 2.491 -1.375 2.000", "run_times": ["ωB97X-D3(BJ) relaxations of a neutral species, with its vibrations, and its single points in four functionals and with spin–orbit coupling, and its ions at that structure, its Hartree–Fock orbitals and its dipole in small fields, in PySCF (7 atoms): 362 s on 4 vCPUs (AMD EPYC).", "a repeat of a neutral's Hartree–Fock orbitals, in PySCF (7 atoms): 11 s on 16 vCPUs (AMD EPYC).", "ωB97X-D3(BJ) single points of a neutral and its cation, with the neutral's Hartree–Fock orbitals and G0W0 levels, in PySCF (7 atoms): 57 s on 4 vCPUs (Intel Xeon)."]}